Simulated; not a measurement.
{"formula": "W2MoS6", "space_group": "P3m1", "property": "Pockels effect", "method": {"name": "r²SCAN perturbation theory for χ⁽²⁾, the Raman tensors and the Born charges, and r²SCAN+rVV10 finite displacements for the vibrations at Γ, in a clamped cell at 0 K and at low optical frequency", "program": "The DFT code, with our own scripts for combining those by Veithen, Gonze and Ghosez's formula", "known_error": "In our tests on three crystals whose gaps in r²SCAN are under 1.5 eV, CdSe's r was 0.9 times the measured one, GaAs's 1.4 times, and CuCl's had the wrong sign."}, "notes": ["r is in Voigt's notation, with x along a and z along c. Symmetry gives the entries that aren't listed, and all change sign in the inverted crystal.", "Each largest value is over all polarisations of the light and directions of the field. The field's sense, which isn't given, is the one that makes r positive, and its parts' signs follow that.", "A field E changes the refractive index n by −n³rE/2.", "The values leave out spin–orbit coupling."], "caution": "Some of these results are doubtful; see the notes after them.", "structure": {"cell": {"a": 3.17, "c": 19.295}, "sites": [["W", "1a", 0, 0, 0], ["W", "1b", "1/3", "2/3", 0.3237], ["Mo", "1a", 0, 0, 0.6467], ["S", "1a", 0, 0, 0.2427], ["S", "1a", 0, 0, 0.4047], ["S", "1b", "1/3", "2/3", 0.081], ["S", "1b", "1/3", "2/3", 0.566], ["S", "1b", "1/3", "2/3", 0.7274], ["S", "1b", "1/3", "2/3", 0.919]], "relaxed_in": "r²SCAN+rVV10", "starting_structure": "a calculated one from the Alexandria database"}, "values": {"largest_r_pm_per_V": 0.06, "largest_n3r_pm_per_V": 2.18, "largest_n3r_over_the_permittivity_along_the_field_pm_per_V": 0.25, "of_the_largest_r": {"light_polarised": "at θ = 58° from z and φ = −30° from x", "field": "at θ = 82° from z and φ = −30° from x", "electrons_part_pm_per_V": 0.04, "ions_part_pm_per_V": 0.02, "clamped_permittivity_along_the_field": 13.2, "vibrations_that_give_most": [{"frequency_cm-1": 385, "part_pm_per_V": 0.03, "kinetic_energy": "60% on S and 40% on Mo"}, {"frequency_cm-1": 5, "part_pm_per_V": -0.01, "kinetic_energy": "36% on W, 33% on S and 31% on Mo"}]}, "of_the_largest_n3r": {"light_polarised": "at θ = 78° from z and φ = −30° from x", "field": "at θ = 70° from z and φ = −30° from x", "refractive_index": 3.518, "r_pm_per_V": 0.05, "electrons_part_pm_per_V": 0.02, "ions_part_pm_per_V": 0.03, "vibrations_that_give_most": [{"frequency_cm-1": 385, "part_pm_per_V": 0.04, "kinetic_energy": "60% on S and 40% on Mo"}]}, "of_the_largest_n3r_over_the_permittivity": {"light_polarised": "at θ = 84° from z and φ = −30° from x", "field": "at θ = 21° from z and φ = −30° from x", "refractive_index": 3.612, "r_pm_per_V": 0.03, "electrons_part_pm_per_V": 0.02, "ions_part_pm_per_V": 0.01, "clamped_permittivity_along_the_field": 6.02, "vibrations_that_give_most": [{"frequency_cm-1": 385, "part_pm_per_V": 0.01, "kinetic_energy": "60% on S and 40% on Mo"}]}, "r_pm_per_V": {"r51": 0.04, "r22": 0.03, "r33": -0.02, "r13": 0.02}, "electrons_parts_pm_per_V": {"r51": 0.05, "r22": 0.0, "r33": -0.01, "r13": 0.02}, "ions_parts_pm_per_V": {"r51": -0.01, "r22": 0.04, "r33": -0.01, "r13": 0.0}, "refractive_indices_for_light_polarised": {"across c": 3.646, "along c": 2.208}}, "ground_state": {"method": "r²SCAN+rVV10", "program": "dft", "energy_above_hull_meV_per_atom": 8, "magnetic_order": "none"}, "notes_on_the_results": {"notes": ["The electrons' response keeps r²SCAN's own gap, which is about 1.2 eV on its k-mesh, though a mesh can miss the band edges. The cell is clamped, as above its acoustic resonances, so the part that a piezoelectric strain adds is left out.", "With the force constants stiffer by an assumed error of 0.06 eV/Å², the largest r would be about 0.07 pm/V. With them as much softer, it could change far more.", "With the force constants stiffer by an assumed error of 0.06 eV/Å², the r in the largest n³r would be about 0.05 pm/V. With them as much softer, it could change far more.", "The remaining notes are on the crystal's structure and ground state.", "In a separate calculation of its elastic constants at 0 K, a strain lowered the structure's energy, so it came out mechanically unstable. These values are for it undistorted.", "At its size, the gap in r²SCAN+rVV10 is typically 20 to 40% too narrow, by our tests, and can be under half the real one."]}, "run_times": {"this_property": ["r²SCAN DFPT Raman tensors and χ⁽²⁾ with their ground state (9 atoms, 98 k-points, 507-point k-mesh for the density and further k-points of its own for the field's response): 3.8 min on 16 vCPUs (AMD EPYC).", "r²SCAN+rVV10 finite-difference Γ-point phonons with their ground state (9 atoms, 144 k-points): 51 s on 16 vCPUs (AMD EPYC).", "r²SCAN DFPT permittivity and Born charges with their ground state (9 atoms, 144 k-points, further k-points of its own for the field's response): 28 s on 16 vCPUs (AMD EPYC).", "Together these used 82 vCPU-minutes."]}}